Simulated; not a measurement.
{"formula": "Rh3IrB3", "space_group": "R-3", "property": "plasma frequency and Fermi velocity", "method": {"name": "r²SCAN", "program": "The DFT code and BoltzTraP2 26.3.1", "known_error": "In our tests on 28 metals, its plasma frequencies missed the measured ones by 13% in the median and were mostly too high, most of all in the magnets Fe and FeSn, at 1.7 and 2.6 times the measured."}, "notes": ["BoltzTraP2 interpolated the bands from 2036 irreducible k-points. The sums over the Fermi surface are at 300 K, without spin–orbit coupling. The plasma frequency is Drude's, unscreened. All electrons are taken to have one mean free path λ, which isn't calculated. Correlations that make electrons heavier are left out."], "structure": {"cell": {"a": 6.645, "c": 12.1}, "sites": [["Rh", "18f", 0.0537, 0.2803, 0.0975], ["Ir", "6c", 0, 0, 0.2959], ["B", "18f", 0.025, 0.5929, 0.0659]], "relaxed_in": "r²SCAN", "starting_structure": "a calculated one from the Alexandria database"}, "values": {"plasma_frequency_eV": 3.55, "rms_fermi_velocity_1e5_m_per_s": 3.49, "resistivity_times_mean_free_path_1e-16_ohm_m2": 14.3, "lowest_plasma_frequency_eV": 3.15, "highest_plasma_frequency_eV": 3.73, "resistivity_times_mean_free_path_along_best_axis_1e-16_ohm_m2": 13.2, "resistivity_times_mean_free_path_along_worst_axis_1e-16_ohm_m2": 17.1}, "ground_state": {"method": "r²SCAN", "program": "dft", "energy_above_hull_meV_per_atom": 61, "magnetic_order": "none"}, "notes_on_the_results": {"notes": ["The plasma frequency is 3.73 eV in the ab plane and 3.15 along c, with a root mean square of 3.55. On their own k-mesh, these sums have 0.43 states per eV and atom at the Fermi level.", "The resistivity times λ is 13.2 × 10⁻¹⁶ Ω m² in the ab plane and 17.1 along c, with a harmonic mean of 14.3."]}, "run_times": {"this_property": ["r²SCAN single point with band energies, 8 runs (14 atoms, 7×7×7 k-mesh): from 14 s (bands at 650 k-points) to 40 s (bands at 1,018 k-points) on 16 vCPUs, summing to 3.1 min.", "BoltzTraP2, band interpolation and Boltzmann transport, 4 runs (14 atoms, 6 bands): from 5 s (83 irreducible k-points) to 33 s (2,036 irreducible k-points) on 4 vCPUs (AMD EPYC), summing to 50 s.", "Together these used 53 vCPU-minutes."]}}